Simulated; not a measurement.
{"formula": "Ti4Mn3Rh", "space_group": "Pmmm", "property": "magnetic ground state among collinear orders", "method": {"name": "r²SCAN", "program": "dft", "known_error": "On metals of V to Ni other than oxides and halides in our tests, it told rightly whether a magnet has a net moment or is an antiferromagnet in 82 of 96, made strong magnets' net moments 14% too large on average, and gave moments to 13 of 22 that have no magnetic order. Its competing phases and elements may have used one too. Put on one zero, their energies agreed within 0.13 meV per atom in nine of ten, but about one magnetic run in fifty ended in another state."}, "notes": ["The moments are spins alone, and a site's is that within a sphere whose radius is about 0.4 of its atom's shortest bond.", "A label such as Ti1 counts that element's sites, in the structure's order.", "Moments that are too large can reverse the polarisation's sign, as they do in iron.", "In our tests r²SCAN made most magnetic metals' net moments too large, a few by over half. A weak moment can be several times too large, and even a large one may not be real."], "caution": "Some of these results are doubtful; see the notes after them.", "structure": {"cell": {"a": 3.014, "b": 4.302, "c": 8.456}, "sites": [["Ti", "1a", 0, 0, 0], ["Ti", "1c", 0, 0, 0.5], ["Ti", "2r", 0, 0.5, 0.2405], ["Mn", "1f", 0.5, 0.5, 0], ["Mn", "2s", 0.5, 0, 0.2487], ["Rh", "1h", 0.5, 0.5, 0.5]], "relaxed_in": "r²SCAN", "starting_structure": "a calculated one from the Alexandria database"}, "values": {"magnetic_order": "ferrimagnetic", "kind_of_order_is_decided_in_this_method": true, "net_moment_μB_per_formula_unit": 1.5, "magnetisation_T": 0.16, "site_moments_μB": {"Ti1": -0.62, "Ti2": -0.49, "Ti3": -0.55, "Mn1": 1.36, "Mn2": 1.54, "Rh": 0.09}, "spin_polarisation_at_fermi_level_percent": -73, "list_of_orders": [{"order": "the ground state's order (spins opposed in all of the Mn1–Ti3 pairs at 2.52 Å, all of the Mn2–Ti1 pairs at 2.58 Å, none of the Mn1–Mn2 pairs at 3.01 Å, none of the Mn1–Mn1 pairs at 3.01 Å and none of the Mn2–Mn2 pairs at 4.24 Å)", "energy_meV_per_magnetic_atom": 0}, {"order": "spins opposed in all of the Mn1–Ti3 pairs at 2.52 Å, all of the Mn2–Ti1 pairs at 2.58 Å, none of the Mn1–Mn2 pairs at 3.01 Å, none of the Mn1–Mn1 pairs at 3.01 Å and all of the Mn2–Mn2 pairs at 4.24 Å", "energy_meV_per_magnetic_atom": 23}, {"order": "spins opposed in all of the Mn2–Ti1 pairs at 2.58 Å and none of the Mn2–Mn2 pairs at 4.24 Å (0.3 μB on only 1/3 of the Ti and 1.2 μB on only 2/3 of the Mn)", "energy_meV_per_magnetic_atom": 73}]}, "ground_state": {"method": "r²SCAN", "program": "dft", "energy_above_hull_meV_per_atom": 17}, "notes_on_the_results": {"notes": ["By their coarse meshes of k-points, the list's energies can be several meV off.", "The polarisation is averaged over about 0.1 eV, and is negative since it favours the minority spin.", "Another structure of this formula, one built by analogy with a form of Ti₄Mn₃Fe, in space group P4/mmm, lies 17 meV per atom below the crystal.", "No state is clearly lower than this one, of those found from 51 collinear starts. The list's distances and energies, per Mn, are from rougher runs with fewer k-points, on the structure relaxed from parallel spins. Some spins of a parallel start turned over by themselves, so there is no relaxed parallel state to compare with. The list leaves out further states, from +81 up."]}}